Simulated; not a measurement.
{"formula": "RbCaMnCl6", "space_group": "C2", "property": "effective masses", "method": {"name": "r²SCAN+U+rVV10 without spin–orbit coupling or phonons, as the bare bands' conductivity masses, averaged over each edge's carriers at 300 K", "program": "The DFT code and BoltzTraP2 26.3.1"}, "notes": ["A carrier's mass is the harmonic mean over directions.", "The distance to the next band is the least at one k-point, among the states within 0.1 eV of the edge.", "A density-of-states mass is that of one band with both spins which would hold as many carriers.", "The moments are held in their order, which a real crystal may have lost at 300 K. Another order, even of nearly the same energy, can halve or double a heavy mass.", "Values are capped at 50 mₑ. A heavier mass is only rough, and the interpolation's noise can make it far too light.", "These masses can depend strongly on the U, and with the same U two codes differed by a quarter in one of our tests. Real carriers in such a crystal may hop as small polarons, which are left out.", "Coordinates of k are in the reciprocal axes of the conventional cell.", "The remaining notes are on the crystal's structure and ground state.", "In our tests on five chlorides and bromides, the gap in r²SCAN with a U was up to 1.5 eV too narrow.", "r²SCAN+U+rVV10 can choose the wrong magnetic order, or give one to a crystal that really has none."], "caution": "Some of these results are doubtful; see the notes after them.", "values": {"electron_mass_mₑ": 13, "electron_masses_by_direction_mₑ": {"at 3° from [101]": 7.5, "along b": 11, "at 4° from [10−1]": "over 50"}, "electron_density_of_states_mass_mₑ": 8.3, "effective_density_of_conduction_states_at_300_K_per_cm3": 6e+20, "conduction_bottom_at": "near k = (0, 0.75, 0.5)", "distance_to_the_next_conduction_band_of_its_spin_eV": 4.64, "distance_to_the_conduction_bottom_of_the_other_spin_eV": 2.61, "hole_mass_mₑ": 16, "hole_masses_by_direction_mₑ": {"at 3° from [10−1]": 8.6, "along b": 26, "at 2° from [101]": 30}, "hole_density_of_states_mass_mₑ": 11, "effective_density_of_valence_states_at_300_K_per_cm3": 9.5e+20, "valence_top_at": "Γ", "distance_to_the_next_valence_band_of_its_spin_eV": 0.54, "distance_to_the_valence_top_of_the_other_spin_eV": 0.62}, "structure": {"cell": {"a": 6.96, "b": 11.091, "c": 7.053, "beta": 92.98}, "sites": [["Rb", "2a", 0, 0, 0], ["Ca", "2b", 0, 0.6766, 0.5], ["Mn", "2b", 0, 0.3269, 0.5], ["Cl", "4c", 0.1383, 0.4759, 0.6922], ["Cl", "4c", 0.1626, 0.1825, 0.6859], ["Cl", "4c", 0.2169, 0.8161, 0.7285]], "relaxed_in": "r²SCAN+U+rVV10 (U = 1.7 eV on Mn)", "starting_structure": "a calculated one from the Alexandria database"}, "ground_state": {"method": "r²SCAN+U+rVV10", "program": "dft", "energy_above_hull_meV_per_atom": 67, "magnetic_order": "ferromagnetic", "kind_of_order_is_decided_in_this_method": false}, "notes_on_the_results": {"notes": ["Electrons, whose edge lies at a point near k = (0, 0.75, 0.5): 7.53 mₑ at 3° from [101], 10.8 along b and 68 at 4° from [10−1], with a harmonic mean of 12.5. Their density-of-states mass, that of one band with both spins which would hold as many carriers as all their valleys do, is 8.32 mₑ. At the edge's own wavevector, the next band of its spin lies 5.61 eV higher. Among the states within 0.1 eV of the edge, that vertical distance falls to about 4.64 eV. The other spin's edge lies about 2.61 eV higher.", "HSE06 puts the conduction bottom at zone-boundary point k = (0, 1, 0.5), so the electrons' masses may differ from these.", "The gap of these bands, 0.83 eV, is well under HSE06's, 1.94, but HSE06 can overstate the gaps of such compounds, so either may be the nearer.", "The remaining notes are on the crystal's structure and ground state.", "The magnetic order is undecided, since the lowest states are too close to rank with confidence."], "on_the_method": {"known_error": "We have no test on magnets or on bands as narrow as its electrons' and holes', whose masses depend strongly on the functional and the U, and whose real carriers often hop as small polarons."}}, "run_times": {"this_property": ["r²SCAN+U+rVV10 single point with band energies, 5 runs (9 atoms, 192 k-points, spin-polarised): from 16 s (bands at 63 k-points) to 65 s (bands at 320 k-points) on 16 vCPUs, summing to 3.5 min.", "BoltzTraP2, band interpolation and Boltzmann transport (9 atoms, 2 bands, 321 irreducible k-points): 2 s on 4 vCPUs (AMD EPYC).", "Together these used 56 vCPU-minutes."]}}